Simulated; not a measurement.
{"formula": "KBrF4", "space_group": "I4/mcm", "property": "refractive index and optical absorption", "method": {"name": "r²SCAN by independent particles, moved to HSE06's gap, without excitons, local fields, phonons or spin–orbit coupling", "program": "dft", "known_error": "In our tests on 54 crystals with direct gaps over 1.2 eV, it missed the refractive index measured below the gap by 3% on average, while Abbe numbers were about a quarter too high, and absorption near the edge was often only half the measured."}, "notes": ["Local fields, which are strong in a molecule or a molecular ion, would lower the index most along its bonds, and can halve the birefringence.", "The onsets rest on HSE06's gap, which is too narrow in such halides, and leave out excitons, which lower a real edge and so take back part of that error. In our tests on five, that gap lay from 1.5 eV under the measured edge of absorption to 0.3 above it.", "Coordinates of k are in the reciprocal axes of the conventional cell.", "The remaining notes are on the crystal's structure and ground state.", "The gap of a halide in r²SCAN is typically 25 to 35% too narrow, by our tests."], "caution": "The crystal's structure or ground state is in some doubt; see the notes after the results.", "structure": {"cell": {"a": 6.17, "c": 11.058}, "sites": [["K", "4a", 0, 0, 0.25], ["Br", "4d", 0, 0.5, 0], ["F", "16l", 0.1551, 0.6551, 0.1226]], "relaxed_in": "r²SCAN", "starting_structure": "a measured one from the Crystallography Open Database"}, "values": {"refractive_index_at_long_wavelengths": 1.6, "electronic_permittivity": 2.57, "refractive_index_at_589_nm": 1.63, "refractive_index_at_589_nm_by_polarisation": {"across c": 1.57, "along c": 1.74}, "birefringence_at_long_wavelengths": 0.164, "birefringence_at_589_nm": 0.176, "abbe_number": 35, "onset_of_direct_absorption_at_1_per_μm_eV": 6.44, "onset_above_band_gap_eV": 1.32, "onset_of_direct_absorption_at_10_per_μm_eV": 6.64, "direct_absorption_at_589_nm_per_μm": 0, "efficiency_of_an_ideal_solar_cell_0.5_μm_thick_by_direct_absorption_percent": 0.0}, "ground_state": {"method": "r²SCAN", "program": "dft", "energy_above_hull_meV_per_atom": 0, "magnetic_order": "none"}, "notes_on_the_results": {"notes": ["Every transition is moved up by 1.32 eV, which makes the least direct gap 5.14 eV, as in HSE06. The band gap in HSE06 is 5.11 eV, and without phonons nothing is absorbed between the two.", "The transition across r²SCAN's least direct gap, at the zone-boundary point k = (0, 0, 1), is forbidden or nearly so: its Kane energy 2|p|²/m is under 0.01 eV. The first transition at that point whose mean Kane energy is 1 eV or more lies 1.29 eV higher.", "Direct absorption that is under 1 per μm, but can still matter in a thick piece, begins at the least direct gap of 5.14 eV.", "Some polarisation reaches 1 per μm at 6.42 eV, and at 6.68 eV all of them do, a spread of 0.26 eV. By axis, it is first reached at 6.68 eV across c and 6.42 eV along c.", "Up to 12 eV, the mean ε₂, smoothed, has peaks of 9.5 at 7.1 eV and 6.9 at 9.1 eV.", "The remaining notes are on the crystal's structure and ground state.", "Learned potentials relaxed some other structures of this formula and put them higher, and DFT didn't calculate them, so one may still be lower."]}, "run_times": {"this_property": ["HSE06 single point with band energies (12 atoms, 3×3×3 k-mesh, bands at 6 k-points): 14 s on 16 vCPUs (AMD EPYC).", "r²SCAN single point with independent-particle optics, 2 runs (12 atoms, 75 k-points): 7 s (1 k-point for the optics, 24 empty bands) and 2.1 min (43 empty bands) on 4 vCPUs (AMD EPYC).", "Together these used 13 vCPU-minutes."]}}